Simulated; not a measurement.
{"formula": "ScNiPb", "space_group": "P-62m", "property": "orbital make-up of the electronic states", "method": {"name": "r²SCAN, with Löwdin's projections of the states", "program": "our DFT code", "known_error": "In our tests on 61 crystals, our DFT code and VASP agreed within 0.05 eV on a centre and 1 point on a share nine times in ten, but another choice of orbitals often changes a share by 10 to 60% of itself, and typically moves a centre by 0.1 eV, or by 0.3 for an early metal's d and 0.7 for a metal's p."}, "notes": ["Our DFT code projects the states on free atoms' orbitals, made orthogonal by Löwdin's method, and our own script averages over energy, so counts and shares are approximate.", "A shell's centre is the mean energy of the middle 80% of its filled states, over all its element's atoms, and its marks are the means around their 10% and 90% points. Its count includes its share of the bonds, so a formally empty shell has one too.", "Energies are from the Fermi level, and states are counted down to −12 eV, or −17 for Sc 3d, Pb 6s and Pb 6p. A shell may have gaps between its marks, so its centre is a mean and needn't be a level. Weight in a distant band can pull a mark far out, and the centre too.", "Densities of states are of both spins, and are converged to about 5%, except beside narrow peaks and in dips. Those at the Fermi level are averaged over about 0.1 eV, so beside a steep edge they take in its tail.", "The rest of the states lies in shells that aren't named, such as most elements' outer s, or in no orbital, as between the atoms. Most metals' empty p shells aren't projected on, so their neighbours' counts and shares take in part of that weight.", "The d shell of Sc is wide enough to take in part of the neighbours' states, so its weight in the filled states and at the Fermi level can be too high.", "These states are calculated without spin–orbit coupling, which would split Pb 6p."], "values": {"filled_shells": {"Sc 3d": {"electrons_per_atom": 1.9, "centre_eV": -2.02, "lower_mark_eV": -5.6, "upper_mark_eV": -0.4}, "Ni 3d": {"electrons_per_atom": 8.9, "centre_eV": -1.95, "lower_mark_eV": -2.9, "upper_mark_eV": -1.2}, "Pb 6s": {"electrons_per_atom": 1.5, "centre_eV": -9.53, "lower_mark_eV": -11.0, "upper_mark_eV": -5.5}, "Pb 6p": {"electrons_per_atom": 3.1, "centre_eV": -3.22, "lower_mark_eV": -5.9, "upper_mark_eV": -0.9}}, "states_at_the_fermi_level_per_eV_per_atom": 0.29, "mean_states_per_eV_per_atom_in_ranges_from_the_fermi_level": {"−1.5 to 0 eV": 0.7, "−0.3 to 0 eV": 0.37, "0 to 0.3 eV": 0.29, "0 to 1.5 eV": 0.68}, "shares_at_the_fermi_level_percent": {"Sc 3d": 35, "Ni 3d": 30, "Pb 6p": 18, "Pb 6s": 3, "the rest": 14}, "states_at_the_fermi_level_per_eV_per_atom_of_its_element": {"Sc 3d": 0.3, "Ni 3d": 0.26, "Pb 6s": 0.026, "Pb 6p": 0.15}}, "structure": {"cell": {"a": 7.336, "c": 3.566}, "sites": [["Sc", "3f", 0.3928, 0, 0], ["Ni", "1a", 0, 0, 0], ["Ni", "2d", "1/3", "2/3", 0.5], ["Pb", "3g", 0.7252, 0, 0.5]], "relaxed_in": "r²SCAN", "starting_structure": "a calculated one from the Open Quantum Materials Database"}, "ground_state": {"method": "r²SCAN", "program": "our DFT code", "energy_above_hull_meV_per_atom": 23, "magnetic_order": "none"}, "notes_on_the_results": {"notes": ["Within 1.5 eV of the Fermi level the density of states, per eV and atom and averaged over about 0.1 eV, is highest (1.24) at the lower end of that range. Within 1.5 eV of the Fermi level it is lowest (0.28) at +0.10 eV."]}, "run_times": {"this_property": ["Our DFT code, r²SCAN single point with density of states (9 atoms, 360 k-points, 2,178-point k-mesh for the density of states): 32 s on 16 vCPUs (Intel Xeon)."]}}